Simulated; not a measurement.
{"formula": "RbZnScTe3", "space_group": "Cmcm", "property": "relaxed structure and formation energy", "method": {"name": "r²SCAN+rVV10", "program": "dft"}, "notes": ["A learned potential took the relaxation's first steps, and DFT finished it. No distortion of lower symmetry was looked for, except any that an order of spins or orbitals brings, so the crystal may be unstable against one.", "The values with spin–orbit coupling rest on a further run, with no atom moved. All the others leave it out.", "The hull is built from a list of measured and predicted phases of these elements, in the same method. Most of those were relaxed by a learned potential and then loosely by DFT, which in a few left the potential's cell as it was.", "In our tests the cohesive energies of 22 transition metals missed by 0.4 eV per atom on average, and a compound carries its elements' errors in proportion.", "A label such as Te1 counts that element's sites, in the structure's order.", "The formation energy is relative to bcc Rb, hcp Zn, hcp Sc (ferromagnetic in r²SCAN+rVV10, unlike the real metal; the moments lower that metal by about 40 meV per Sc atom) and trigonal Te.", "Our list of phases has no other structure of this formula, so none was compared.", "The gap in r²SCAN+rVV10 is typically 20 to 30% too narrow, by our tests.", "With spin–orbit coupling a gap in r²SCAN+rVV10 is usually too narrow, so it needn't be nearer the real one than the gap without."], "structure": {"cell": {"a": 4.248, "b": 15.976, "c": 11.215}, "sites": [["Rb", "4c", 0, 0.25, 0.25], ["Zn", "4c", 0, 0.5383, 0.25], ["Sc", "4a", 0, 0, 0], ["Te", "4c", 0, 0.9361, 0.25], ["Te", "8f", 0, 0.3768, 0.5506]], "relaxed_in": "r²SCAN+rVV10", "before_relaxation": {"source": "a calculated one, made by putting other elements into a structure from the Materials Project or the Crystallography Open Database and relaxing it with the learned potential PET-OMat", "space_group": "Cmcm", "cell": {"a": 4.295, "b": 16.649, "c": 11.334}, "sites": [["Rb", "4c", 0, 0.2474, 0.25], ["Zn", "4c", 0, 0.5341, 0.25], ["Sc", "4a", 0, 0, 0], ["Te", "4c", 0, 0.9352, 0.25], ["Te", "8f", 0, 0.3822, 0.5516]]}}, "values": {"formation_energy_eV_per_atom": -1.173, "energy_above_hull_meV_per_atom": 0, "cohesive_energy_eV_per_atom": 3.55, "band_gap_eV": 1.23, "gap_is_direct": true, "least_direct_gap_eV": 1.23, "density_g_per_cm3": 5.05, "volume_Å3_per_atom": 31.71, "magnetic_order": "none", "formation_energy_with_spin_orbit_eV_per_atom": -1.165, "band_gap_with_spin_orbit_eV": 1.0, "least_direct_gap_with_spin_orbit_eV": 1.0, "dimensions_of_bonding": 3, "is_polar": false, "nearest_neighbours_Å": {"Zn–Te": 2.62, "Sc–Te": 2.95, "Rb–Te": 3.65}, "neighbours": {"Rb": "8 Te (2 at 3.65, 4 at 3.69 and 2 at 3.93 Å)", "Zn": "4 Te (2 at 2.62 and 2 at 2.68 Å) [ZnTe₄ tetrahedron, angles 105 to 117°]", "Sc": "6 Te (4 at 2.95 and 2 at 2.98 Å) [ScTe₆ octahedron]", "Te1": "2 Zn at 2.68 Å (105° apart), 2 Sc at 2.98 Å and 2 Rb at 3.65 Å", "Te2": "1 Zn at 2.62 Å, 2 Sc at 2.95 Å and 3 Rb (2 at 3.69 and 1 at 3.93 Å)"}, "shortest_distances_of_other_pairs_Å": {"Zn–Sc": 3.57, "Rb–Zn": 3.99}, "lowest_mixture_of_other_formulas": [{"formula": "RbScTe2", "space_group": "R-3m", "share_of_atoms": 0.667, "formation_energy_eV_per_atom": -1.474, "structure_is_by_analogy": true}, {"formula": "ZnTe", "space_group": "F-43m", "share_of_atoms": 0.333, "formation_energy_eV_per_atom": -0.534, "structure_is_from": "the Materials Project"}], "energy_above_that_mixture_meV_per_atom": -13}, "notes_on_the_results": {"notes": ["Through its 4 Te, Zn shares edges with 4 Sc, and corners with 2 Zn (Zn–Te–Zn 105°). Through its 6 Te, Sc shares edges with 4 Zn and 2 Sc, and corners with 2 Sc (Sc–Te–Sc 140°). That count leaves out Rb.", "The relaxed crystal is itself among the listed phases, one from Alexandria.", "No moments survive from a start with parallel spins.", "The band gap is direct, at Γ. The conduction bands are as low at the zone-boundary point k = (0, 1, 0), to within 0.01 eV. Here k is in the reciprocal axes of the conventional cell."], "on_the_method": {"known_error": "On compounds with a large volume per atom in our tests, it missed measured formation enthalpies by 0.06 eV per atom and volumes by 1.7% on average. Its competing phases and elements may have used any of our builds. Put on one zero, their energies agreed within 0.13 meV per atom in nine of ten, but about one magnetic run in fifty ended in another state."}}, "run_times": {"relaxation_and_ground_state": ["r²SCAN+rVV10 single point, 3 runs (12 atoms): from 6 s (20 k-points) to 21 s (120 k-points) on 4 vCPUs, summing to 39 s.", "r²SCAN+rVV10 relaxation (12 atoms, 24 k-points, 6 steps): 7 s on 16 vCPUs (AMD EPYC).", "r²SCAN+rVV10 single point with band energies, 2 runs (12 atoms, 24 k-points): 17 s (bands at 49 k-points) and 22 s (bands at 8 k-points) on 4 vCPUs (Intel Xeon).", "r²SCAN+rVV10+SOC single point with band energies (12 atoms, 20 k-points, bands at 9 k-points): 77 s on 4 vCPUs (Intel Xeon Platinum 8259CL).", "r²SCAN+rVV10+SOC single point with band energies (12 atoms, 20 k-points, with a search for the band edges over many further k-points): 15 s on 16 vCPUs (AMD EPYC).", "Together these used 16 vCPU-minutes."]}}